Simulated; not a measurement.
{"formula": "Ag2MgSnS4", "space_group": "I-4", "property": "refractive index and optical absorption", "method": {"name": "r²SCAN by independent particles, moved to HSE06's gap, without excitons, local fields, phonons or spin–orbit coupling", "program": "dft", "known_error": "In our tests on 54 crystals with direct gaps over 1.2 eV, it missed the refractive index measured below the gap by 3% on average, while Abbe numbers were about a quarter too high, and absorption near the edge was often only half the measured."}, "notes": ["The onsets share the error of HSE06's gap. In our tests on 80 compounds of Cu or Ag, HSE06 missed the measured gap by 0.35 eV on average, and was usually too narrow.", "The remaining notes are on the crystal's structure and ground state.", "r²SCAN puts Cu's and Ag's filled d levels too high, so such a compound's gap is typically 0.6 to 1.1 eV too narrow, and can close."], "caution": "Some of these results are doubtful; see the notes after them.", "values": {"refractive_index_at_long_wavelengths": 2.37, "electronic_permittivity": 5.62, "refractive_index_at_589_nm": 2.66, "refractive_index_at_589_nm_by_polarisation": {"across c": 2.68, "along c": 2.63}, "birefringence_at_long_wavelengths": 0.027, "birefringence_at_589_nm": 0.049, "abbe_number": null, "onset_of_direct_absorption_at_1_per_μm_eV": 2.03, "onset_above_band_gap_eV": 0.1, "onset_of_direct_absorption_at_10_per_μm_eV": 2.97, "direct_absorption_at_589_nm_per_μm": 1.3, "efficiency_of_an_ideal_solar_cell_0.5_μm_thick_by_direct_absorption_percent": 21.2}, "structure": {"cell": {"a": 5.84, "c": 11.212}, "sites": [["Ag", "2a", 0, 0, 0], ["Ag", "2c", 0, 0.5, 0.25], ["Mg", "2b", 0, 0, 0.5], ["Sn", "2d", 0, 0.5, 0.75], ["S", "8g", 0.2305, 0.254, 0.6254]], "relaxed_in": "r²SCAN", "starting_structure": "a calculated one from the Alexandria database"}, "ground_state": {"method": "r²SCAN", "program": "dft", "energy_above_hull_meV_per_atom": 5, "magnetic_order": "none"}, "notes_on_the_results": {"notes": ["Every transition is moved up by 0.66 eV, which makes the least direct gap 1.93 eV, as in HSE06. That is also its band gap.", "The transition across r²SCAN's least direct gap, at Γ, is allowed: its Kane energy 2|p|²/m is 1.5 eV, as a mean over polarisations (0.00 across c and 4.5 along c).", "Some polarisation reaches 1 per μm at 1.94 eV, and at 2.15 eV all of them do, a spread of 0.20 eV. By axis, it is first reached at 2.15 eV across c and 1.94 eV along c.", "Up to 9 eV, the mean ε₂, smoothed, has peaks of 4.2 at 3.3 eV, 2.5 at 4.0 eV, 6.1 at 6.1 eV and 7.9 at 7.5 eV.", "Light of 589 nm lies above the direct gap, so the index there is the real part of a complex one, which we haven't tested and which can change fast with the wavelength. The mean index rises by 0.1047 from 656 to 486 nm, for an Abbe number of 15.9, which doesn't count, since the crystal absorbs at or near those wavelengths.", "Sunlight (AM1.5G) offers 16.2 mA/cm² above the band gap of 1.93 eV, of which a film 500 nm thick on a mirror, with no reflection at its front, absorbs 14.1. With only the radiative loss of a perfect absorber with that gap, a film's efficiency would be 21.2%."]}, "run_times": {"this_property": ["HSE06 single point (8 atoms, 75 k-points): 31 s on 16 vCPUs (AMD EPYC).", "r²SCAN single point with independent-particle optics, 2 runs (8 atoms, 5×5×5 k-mesh): 9 s (1 k-point for the optics, 13 empty bands) and 63 s (36 empty bands) on 4 vCPUs (AMD EPYC).", "Together these used 13 vCPU-minutes."]}}